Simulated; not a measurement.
{"formula": "FrPbI2Br", "space_group": "P4/mmm", "property": "electric field gradients and quadrupole couplings", "method": {"name": "r²SCAN+rVV10", "program": "dft", "known_error": "In our tests on 74 crystals, 83 quadrupole couplings of various elements lay typically 10% from the measured ones, and within 25% four times in five, though small ones can be far off."}, "notes": ["The gradients are for atoms at rest. Vzz is the tensor's principal value of largest size. A coupling is the size of eQVzz/h, for the isotope's tabulated quadrupole moment Q (Stone, IAEA, INDC(NDS)-0833, 2021).", "Spin–orbit coupling is left out, which can move the gradients at and beside Pb and I. In our tests it moved some heavy elements' by next to nothing, and Bi's in Bi₂Se₃ by over half.", "We haven't compared a gradient at Fr and Pb with measurement, so the known error doesn't cover it.", "The remaining notes are on the crystal's structure and ground state.", "Nearly all the compounds of Fr from which the hull is built are copies of like elements' compounds, so a missing competing phase is likelier than usual.", "Without spin–orbit coupling, the gap in r²SCAN+rVV10 of a compound of Pb, Bi or Po can be far wider than the real one, as it is in PbTe and Bi₂Te₃.", "With spin–orbit coupling a gap in r²SCAN+rVV10 is usually too narrow, so it needn't be nearer the real one than the gap without."], "structure": {"cell": {"a": 6.292, "c": 5.876}, "sites": [["Fr", "1a", 0, 0, 0], ["Pb", "1d", 0.5, 0.5, 0.5], ["I", "2e", 0, 0.5, 0.5], ["Br", "1c", 0.5, 0.5, 0]], "relaxed_in": "r²SCAN+rVV10", "starting_structure": "a guess, made by putting other elements into another crystal's structure, with its cell estimated from like compounds, by learned potentials and a fit to DFT's volumes"}, "values": {"sites": {"Fr": {"Vzz_1e21_V_per_m2": -0.73, "asymmetry": 0.0}, "Pb": {"Vzz_1e21_V_per_m2": 1.69, "asymmetry": 0.0}, "I": {"Vzz_1e21_V_per_m2": 30.7, "asymmetry": 0.06, "isotope": "127I", "quadrupole_coupling_size_MHz": 510, "highest_NQR_line_MHz": 153}, "Br": {"Vzz_1e21_V_per_m2": 21.4, "asymmetry": 0.0, "Vzz_axis": "along c (towards a neighbouring Pb)", "isotope": "79Br", "quadrupole_coupling_size_MHz": 160, "highest_NQR_line_MHz": 79.8}}}, "ground_state": {"method": "r²SCAN+rVV10", "program": "dft", "energy_above_hull_meV_per_atom": 37, "magnetic_order": "none"}, "notes_on_the_results": {"notes": ["By Löwdin's projections, Br's p orbital along the axis of Vzz holds 1.65 electrons, and the two across it 1.93 each on average. These counts move charge from anions to cations, so they compare only between sites with like neighbours, and to about 0.03 electron. In our tests such counts followed large changes of a gradient, but not always those of about 10%."]}, "run_times": {"this_property": ["r²SCAN+rVV10 single point with electric field gradients (5 atoms, 180 k-points): 19 s on 4 vCPUs (Intel Xeon).", "r²SCAN+rVV10 single point (5 atoms, 180 k-points): 25 s on 4 vCPUs (Intel Xeon).", "Together these used 2.9 vCPU-minutes."]}}